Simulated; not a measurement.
{"formula": "PbCl3", "space_group": "Pmmn", "property": "plasma frequency and Fermi velocity", "method": {"name": "r²SCAN+rVV10", "program": "The DFT code and BoltzTraP2 26.3.1", "known_error": "In our tests on 28 metals, its plasma frequencies missed the measured ones by 13% in the median and were mostly too high, most of all in the magnets Fe and FeSn, at 1.7 and 2.6 times the measured."}, "notes": ["BoltzTraP2 interpolated the bands from 1089 irreducible k-points. The sums over the Fermi surface are at 300 K, without spin–orbit coupling. The plasma frequency is Drude's, unscreened. All electrons are taken to have one mean free path λ, which isn't calculated. Correlations that make electrons heavier are left out."], "caution": "Some of these results are doubtful; see the notes after them.", "structure": {"origin_choice": 2, "cell": {"a": 4.38, "b": 5.304, "c": 9.266}, "sites": [["Pb", "2a", 0.25, 0.25, 0.1795], ["Cl", "2b", 0.25, 0.75, 0.039], ["Cl", "4e", 0.25, 0.0044, 0.6561]], "relaxed_in": "r²SCAN+rVV10", "starting_structure": "a calculated one from the Alexandria database"}, "values": {"plasma_frequency_eV": 3.74, "rms_fermi_velocity_1e5_m_per_s": 11.2, "resistivity_times_mean_free_path_1e-16_ohm_m2": 39.3, "lowest_plasma_frequency_eV": 0.03, "highest_plasma_frequency_eV": 6.48, "resistivity_times_mean_free_path_along_best_axis_1e-16_ohm_m2": 13.1, "resistivity_times_mean_free_path_along_worst_axis_1e-16_ohm_m2": null}, "ground_state": {"method": "r²SCAN+rVV10", "program": "dft", "energy_above_hull_meV_per_atom": 108, "magnetic_order": "none"}, "notes_on_the_results": {"notes": ["The plasma frequency is 6.48 eV along b, 0.07 along a and 0.03 along c, with a root mean square of 3.74. On their own k-mesh, these sums have 0.11 states per eV and atom at the Fermi level.", "The resistivity times λ is 13.1 × 10⁻¹⁶ Ω m² along b, over 100000 along a and over 100000 along c, with a harmonic mean of 39.3. A product of over 999 isn't given as a value, since it is only rough, and the k-mesh's noise can make it far too low.", "A plasma frequency under 0.2 eV may be mostly the k-mesh's noise.", "Its free electrons move almost only along one direction. Such a metal often opens a gap by a Peierls distortion, which needs a larger cell or less symmetry than the relaxation allows.", "The remaining notes are on the crystal's structure and ground state.", "In our runs, under 1% of the halogen-rich crystals that began from a measured structure were metals without moments. So the real crystal may distort, split its valences or take moments, and have a gap, though HSE06 seldom opened one in such a metal's own structure."]}, "run_times": {"this_property": ["r²SCAN+rVV10 single point with band energies, 7 runs (8 atoms, 210 k-points): from 5 s (bands at 180 k-points) to 34 s (bands at 1,089 k-points) on 16 vCPUs, summing to 99 s.", "BoltzTraP2, band interpolation and Boltzmann transport, 4 runs (8 atoms, 2 bands): from 2 s (72 irreducible k-points) to 5 s (1,089 irreducible k-points) on 4 vCPUs (AMD EPYC), summing to 11 s.", "Together these used 27 vCPU-minutes."]}}